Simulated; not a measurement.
{"formula": "K2SnP2O7", "space_group": "P2_1/c", "property": "Mössbauer parameters", "of": {"nucleus": "119Sn"}, "method": {"name": "r²SCAN", "program": "dft", "known_error": "In our tests its isomer shifts missed 27 measured ones by 0.12 mm/s on average, and its splittings were typically a quarter off, and too large for tin(II)."}, "notes": ["The parameters are for atoms at rest. Velocities are for the γ ray of 23.87 keV. The splitting has the sign of eQVzz, for the excited level's tabulated quadrupole moment Q of −132 mb (Stone, IAEA, INDC(NDS)-0833, 2021).", "The isomer shift is against CaSnO₃ or SnO₂, from the density at the nucleus by a straight line that is fitted to the measured shifts of 27 sites. How well it ranks similar crystals hasn't been tested.", "Spin–orbit coupling is left out, which can move the gradients at and beside Sn. In our tests it moved some heavy elements' by next to nothing, and Bi's in Bi₂Se₃ by over half.", "The remaining notes are on the crystal's structure and ground state.", "The gap in r²SCAN is typically 20 to 30% too narrow, by our tests."], "structure": {"cell": {"a": 9.826, "b": 6.751, "c": 13.085, "beta": 117.51}, "sites": [["K", "4e", 0.0152, 0.1265, 0.1481], ["K", "4e", 0.4735, 0.6449, 0.6573], ["Sn", "4e", 0.2489, 0.1626, 0.4965], ["P", "4e", 0.1382, 0.6312, 0.1483], ["P", "4e", 0.3483, 0.6369, 0.8546], ["O", "4e", 0.0063, 0.0229, 0.367], ["O", "4e", 0.1134, 0.6902, 0.5746], ["O", "4e", 0.2132, 0.7025, 0.283], ["O", "4e", 0.2567, 0.0158, 0.6443], ["O", "4e", 0.3204, 0.0518, 0.2876], ["O", "4e", 0.3328, 0.6106, 0.966], ["O", "4e", 0.4965, 0.7441, 0.8781]], "relaxed_in": "r²SCAN", "starting_structure": "a calculated one from the Materials Project"}, "values": {"sites": {"Sn": {"isomer_shift_mm_per_s": 3.2, "quadrupole_splitting_mm_per_s": 1.99, "Vzz_1e21_V_per_m2": -24.0, "asymmetry": 0.02, "Vzz_axis": "at 36° to its shortest bond (to O)"}}}, "ground_state": {"method": "r²SCAN", "program": "dft", "energy_above_hull_meV_per_atom": 0, "magnetic_order": "none"}, "notes_on_the_results": {"notes": ["By Löwdin's projections, Sn's valence shell holds 1.68 s and 1.32 p electrons, of which the p orbital along the axis of Vzz holds 0.63 electrons, and the two across it 0.35 each on average. These counts move charge from anions to cations, so they compare only between sites with like neighbours, and to about 0.03 electron. In our tests such counts followed large changes of a gradient, but not always those of about 10%. In a few test crystals an s electron was worth about +3.6 mm/s of shift, and a p electron −0.4."]}, "run_times": {"this_property": ["r²SCAN single point with electric field gradients (48 atoms, 48 k-points): 21 s on 16 vCPUs (AMD EPYC).", "r²SCAN single point (48 atoms, 48 k-points): 35 s on 16 vCPUs (AMD EPYC).", "Together these used 15 vCPU-minutes."]}}